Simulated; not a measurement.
{"formula": "CsRbPdCl4", "space_group": "Pmmm", "property": "electric field gradients and quadrupole couplings", "method": {"name": "r²SCAN+rVV10", "program": "dft", "known_error": "In our tests on 74 crystals, 83 quadrupole couplings of various elements lay typically 10% from the measured ones, and within 25% four times in five, though small ones can be far off."}, "notes": ["The gradients are for atoms at rest. Vzz is the tensor's principal value of largest size. A coupling is the size of eQVzz/h, for the isotope's tabulated quadrupole moment Q (Stone, IAEA, INDC(NDS)-0833, 2021).", "The remaining notes are on the crystal's structure and ground state.", "In our tests on compounds of Rh, Ir, Pd, Pt or Au with oxygen or a halogen, the gap in r²SCAN+rVV10 was typically 30 to 50% narrower than HSE06's, which may itself be too wide."], "caution": "Some of these results are doubtful; see the notes after them.", "structure": {"cell": {"a": 4.397, "b": 7.119, "c": 7.533}, "sites": [["Cs", "1a", 0, 0, 0], ["Rb", "1g", 0, 0.5, 0.5], ["Pd", "1d", 0.5, 0, 0.5], ["Cl", "4v", 0.5, 0.2318, 0.2836]], "relaxed_in": "r²SCAN+rVV10", "starting_structure": "a calculated one from the Open Quantum Materials Database"}, "values": {"sites": {"Cs": {"Vzz_1e21_V_per_m2": 4.03, "asymmetry": 0.31, "isotope": "133Cs", "quadrupole_coupling_size_MHz": 0.334, "highest_NQR_line_MHz": 0.071}, "Rb": {"Vzz_1e21_V_per_m2": -2.13, "asymmetry": 0.82, "isotope": "87Rb", "quadrupole_coupling_size_MHz": 6.86, "highest_NQR_line_MHz": 3.8}, "Pd": {"Vzz_1e21_V_per_m2": null}, "Cl": {"Vzz_1e21_V_per_m2": 17.9, "asymmetry": 0.16, "Vzz_axis": "towards a neighbouring Pd", "isotope": "35Cl", "quadrupole_coupling_size_MHz": 35.3, "highest_NQR_line_MHz": 17.7}}}, "ground_state": {"method": "r²SCAN+rVV10", "program": "dft", "energy_above_hull_meV_per_atom": 9, "magnetic_order": "none"}, "notes_on_the_results": {"notes": ["In 10²¹ V/m², Vzz comes out as −18.5 (asymmetry 0.00) at Pd. That isn't given as a value, since it's what is left of large parts that cancel, on which our codes have disagreed.", "By Löwdin's projections, Cl's p orbital along the axis of Vzz holds 1.64 electrons, and the two across it 1.92 each on average. These counts move charge from anions to cations, so they compare only between sites with like neighbours, and to about 0.03 electron. In our tests such counts followed large changes of a gradient, but not always those of about 10%.", "Where the asymmetry is near 1, Vzz's sign and axis say little."]}, "run_times": {"this_property": ["r²SCAN+rVV10 single point with electric field gradients (7 atoms, 168 k-points): 17 s on 4 vCPUs (Intel Xeon).", "r²SCAN+rVV10 single point (7 atoms, 168 k-points): 24 s on 4 vCPUs (Intel Xeon).", "Together these used 2.7 vCPU-minutes."]}}